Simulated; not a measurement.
{"case": "O in place of As or P at the interface of In₀.₅Al₀.₅As on InP(001)", "method": "The results below are calculated by density functional theory, and not measured. Each follows the name of its functional. The learned potential PET-MAD relaxed 72 starting structures. From its lowest, undistorted sites, forms found in other regions and displacements of the best, r²SCAN in our DFT code (PAW, 500 eV, Gaussian smearing of 0.1 eV) relaxed 23 to 0.02 eV/Å on a shifted 3×3 k-mesh, and gave the listed sites' values on 7×7. The cell keeps the clean superlattice's size. HSE06, also in our DFT code, ran on the whole cell at r²SCAN's structures. Its value is its difference from r²SCAN on 2×2, added to r²SCAN's. Taking that on 2×2 with another shift instead moves the energies and shifts that are given by up to 0.04 eV. Band edges are the bulk crystal's in the same functional, placed in the cell by the potential at its atoms. A site has spin only where a moment is given, but HSE06 also allows it on the others that have no wide gap. Nothing has spin–orbit coupling.", "check_against_measurements": "Eight partition energies, of B, P and As between Si or Ge and SiGe and of Be and Zn at junctions on GaAs and InP, were compared with values worked out from measured concentrations, after scaling to the measured alloy where that differed. r²SCAN had the preferred side right in all eight and missed them by 0.05 eV (root mean square), and HSE06 by 0.07 eV, against 0.12 eV for guessing no preference. Arsenic was tested only against Ge, and the values on Si are means over two ordered alloys, of which that with 25% Ge gave P no preference. No measurement tested the segregation energies to the interface itself, the shifts, the offsets, any interstitial, any other dopant or host, or any other sort of junction.", "numerical_checks": "In 13 cases at such junctions, r²SCAN single points in VASP came within 0.02 eV of our DFT code's for one segregation energy each and any shift, and a finer k-mesh moved those by up to 0.02 eV. A longer search found no lower site for that energy. In eight more, with Li, Na, Cu, Br, Tl, Pb, Sc and Cd, r²SCAN in VASP came within 0.03 eV.", "limits": "This is one ordered interface at 0 K, with one dopant atom in each cell. It has no steps, dislocations, vacancies, clusters or second phases, which can dominate a real sample, and nothing tests whether so much of the dopant would dissolve.", "interface": "Calculated figures here are r²SCAN's, unless another method is named. The cell is a coherent (001) superlattice of 28 Å of InP and 31 Å of In₀.₅Al₀.₅As, in the zinc-blende structure, at r²SCAN's lattice constant of InP (a = 5.907 Å). The In₀.₅Al₀.₅As is stretched by 0.4% in the plane. The In₀.₅Al₀.₅As is an ordered stand-in for the random alloy, in which every As has two In and two Al neighbours. Its cations have the CuAu order, along an axis in the interface's plane. At both interfaces the InP ends in In, which bonds to As. The atoms and the period were relaxed in r²SCAN from the ideal lattice's sites. No intermixed or stepped interface was tried, and there are no dislocations.", "definitions": "The segregation energy is that of the cell with O on the lowest site found at the interface, less that with it on the lowest found in one side's interior, both in place of As or P. It is negative where the dopant prefers the interface, which reaches from about 5.4 Å under the boundary to 3.0 Å over it. The boundary is the height at which InP, below, meets In₀.₅Al₀.₅As. The energies in sites count from that lowest site at the interface. Every cell is neutral and has one dopant, so in an interior too the dopants form a sheet. Its carriers can pass to the other side, 1 to 2 nm away, so that reference isn't a bulk crystal's at a set Fermi level. The shift is the rise that the dopant gives to the bands of In₀.₅Al₀.₅As against those of InP, from the electrostatic potential at each side's deep atoms, followed along its slope to the boundary. Only one of the cell's two interfaces is doped. An offset is the edge of In₀.₅Al₀.₅As less that of InP. Sites that replace different atoms are compared at the chemical potentials that the crystals InP, InAs and AlAs set. It wasn't tried in place of In or Al or as an interstitial, where it may lie lower.", "warnings": ["There is no value at a lower density, so how far the results are from a lone dopant's is untested.", "Some of these results are doubtful; see the notes after them."], "dopant_density_in_1e14_per_cm2": 1.43, "segregation_energy_eV": {"from the interior of InP": {"r2SCAN": -0.31, "HSE06": -0.33}, "from the interior of In₀.₅Al₀.₅As": {"r2SCAN": 0.46, "HSE06": 0.5}}, "band_offset_shift_eV": {"r2SCAN": null, "HSE06": null}, "lowest_site_at_the_interface": {"relaxed_in": "r2SCAN", "place": "the first atomic layer of In₀.₅Al₀.₅As", "sort": "in place of As", "height_over_the_boundary_A": 0.8, "neighbours": "1 Al at 1.82 Å and 2 In at 2.34 to 2.41 Å", "replaces_atom": 77}, "partition_energy_eV": {"inside In₀.₅Al₀.₅As less inside InP": {"r2SCAN": -0.76, "HSE06": -0.83}}, "band_offsets_eV": {"r2SCAN": {"clean": {"valence": 0.15, "conduction": 0.27}}, "HSE06": {"clean": {"valence": 0.19, "conduction": 0.25}}}, "sites": [{"relaxed_in": "r2SCAN", "place": "the interior of InP", "sort": "in place of P", "height_over_the_boundary_A": -14.1, "neighbours": "4 In at 2.31 Å", "replaces_atom": 37, "counts_as_the_interface": false, "energy_eV": {"r2SCAN": 0.31, "HSE06": 0.33}}, {"relaxed_in": "r2SCAN", "place": "the sixth atomic layer of InP", "sort": "in place of P", "height_over_the_boundary_A": -8.2, "neighbours": "4 In at 2.31 Å", "replaces_atom": 53, "counts_as_the_interface": false, "energy_eV": {"r2SCAN": 0.31}}, {"relaxed_in": "r2SCAN", "place": "the fourth atomic layer of InP", "sort": "in place of P", "height_over_the_boundary_A": -5.2, "neighbours": "4 In at 2.31 to 2.32 Å", "replaces_atom": 61, "counts_as_the_interface": true, "energy_eV": {"r2SCAN": 0.3}, "band_offset_shift_eV": {"r2SCAN": null}}, {"relaxed_in": "r2SCAN", "place": "the second atomic layer of InP", "sort": "in place of P", "height_over_the_boundary_A": -2.3, "neighbours": "4 In at 2.30 to 2.32 Å", "replaces_atom": 69, "counts_as_the_interface": true, "energy_eV": {"r2SCAN": 0.3}, "band_offset_shift_eV": {"r2SCAN": null}}, {"relaxed_in": "r2SCAN", "place": "the first atomic layer of In₀.₅Al₀.₅As", "sort": "in place of As", "height_over_the_boundary_A": 0.8, "neighbours": "1 Al at 1.82 Å and 2 In at 2.34 to 2.41 Å", "replaces_atom": 77, "counts_as_the_interface": true, "energy_eV": {"r2SCAN": 0.0, "HSE06": 0.0}, "band_offset_shift_eV": {"r2SCAN": null, "HSE06": null}}, {"relaxed_in": "r2SCAN", "place": "the interior of In₀.₅Al₀.₅As", "sort": "in place of As", "height_over_the_boundary_A": 15.4, "neighbours": "2 Al at 1.77 Å", "replaces_atom": 117, "moved_off_that_site_A": 0.8, "moment_muB": {"r2SCAN": 1.0}, "counts_as_the_interface": false, "energy_eV": {"r2SCAN": -0.46, "HSE06": -0.5}}], "change_in_an_electrons_potential_energy": {"about": "In r²SCAN, with the dopant on that lowest site: the median over the other atoms in slices of 4 Å, against the deep atoms of InP.", "height_over_the_boundary_A": [-26, -22, -19, -14, -10, -6, -2, 2, 6, 10, 14, 18, 22, 26, 29], "eV": [0.01, 0.0, 0.0, 0.0, -0.01, -0.01, -0.04, 0.02, 0.01, 0.01, 0.01, 0.01, 0.01, 0.01, 0.01]}, "why_null": ["For r²SCAN's shift, HSE06's shift and a shift in sites: the doped cell has a partly filled band or bent bands, so that the shift depends on where it's read."], "structures": {"about": "Cartesian positions in Å, both relaxed in r²SCAN. The doped one has the lowest site at the interface, and began from PET-MAD's relaxed structure. Atoms count from 1.", "cell": [[8.3534, 0.0, 0.0], [0.0, 8.3534, 0.0], [0.0, 0.0, 59.0332]], "boundary_z": 28.12, "clean": ["In 0.000 0.000 0.766", "In 4.176 4.177 0.767", "In 4.176 0.000 0.718", "In 0.000 4.177 0.719", "P 2.099 0.019 2.221", "P 6.276 4.196 2.221", "P 6.253 -0.020 2.221", "P 2.077 4.157 2.221", "In 2.088 2.088 3.719", "In 6.265 6.265 3.718", "In 2.088 6.265 3.680", "In 6.264 2.088 3.680", "P 4.185 2.090 5.176", "P 0.009 6.267 5.176", "P 4.167 6.262 5.176", "P -0.010 2.085 5.176", "In 0.000 -0.001 6.655", "In 4.176 4.176 6.655", "In 4.176 -0.001 6.650", "In 0.000 4.176 6.650", "P 2.089 0.001 8.129", "P 6.266 4.178 8.129", "P 6.264 -0.003 8.129", "P 2.087 4.174 8.129", "In 2.088 2.087 9.608", "In 6.265 6.264 9.608", "In 2.088 6.264 9.604", "In 6.265 2.088 9.604", "P 4.177 2.088 11.083", "P 0.001 6.264 11.083", "P 4.176 6.264 11.083", "P -0.001 2.087 11.083", "In 0.000 -0.001 12.560", "In 4.176 4.176 12.560", "In 4.176 -0.001 12.559", "In 0.000 4.176 12.560", "P 2.088 -0.001 14.036", "P 6.265 4.176 14.036", "P 6.265 -0.001 14.036", "P 2.088 4.176 14.036", "In 2.088 2.087 15.513", "In 6.265 6.264 15.513", "In 2.088 6.264 15.513", "In 6.265 2.087 15.513", "P 4.176 2.086 16.990", "P -0.001 6.263 16.990", "P 4.177 6.265 16.990", "P 0.000 2.088 16.990", "In 0.000 -0.001 18.464", "In 4.176 4.176 18.464", "In 4.176 -0.001 18.468", "In 0.000 4.176 18.468", "P 2.086 -0.002 19.943", "P 6.263 4.175 19.943", "P 6.267 0.000 19.943", "P 2.090 4.177 19.943", "In 2.088 2.088 21.418", "In 6.264 6.264 21.417", "In 2.088 6.264 21.422", "In 6.265 2.088 21.422", "P 4.174 2.079 22.897", "P -0.003 6.255 22.897", "P 4.179 6.274 22.897", "P 0.002 2.097 22.897", "In -0.001 0.000 24.354", "In 4.176 4.176 24.354", "In 4.176 0.000 24.392", "In -0.001 4.176 24.392", "P 2.068 -0.012 25.852", "P 6.245 4.165 25.852", "P 6.284 0.011 25.852", "P 2.107 4.188 25.852", "In 2.088 2.088 27.306", "In 6.265 6.265 27.306", "In 2.088 6.265 27.354", "In 6.265 2.089 27.354", "As 4.153 1.977 28.913", "As -0.024 6.154 28.913", "As 4.200 6.378 28.913", "As 0.023 2.201 28.913", "In -0.002 0.001 30.344", "In 4.175 4.177 30.344", "Al 4.175 0.001 30.388", "Al -0.001 4.178 30.387", "As 2.166 -0.110 31.831", "As 6.343 4.067 31.831", "As 6.185 0.112 31.831", "As 2.008 4.288 31.831", "In 2.087 2.089 33.275", "In 6.264 6.266 33.275", "Al 2.087 6.266 33.315", "Al 6.264 2.090 33.315", "As 4.255 1.998 34.761", "As 0.078 6.175 34.761", "As 4.096 6.358 34.762", "As -0.080 2.182 34.761", "In -0.001 0.002 36.224", "In 4.175 4.178 36.224", "Al 4.176 0.001 36.229", "Al -0.001 4.178 36.229", "As 2.175 -0.090 37.692", "As 6.352 4.086 37.692", "As 6.176 0.093 37.692", "As 1.999 4.270 37.692", "In 2.087 2.089 39.155", "In 6.264 6.266 39.155", "Al 2.087 6.266 39.159", "Al 6.264 2.089 39.159", "As 4.264 2.000 40.622", "As 0.087 6.177 40.622", "As 4.087 6.356 40.622", "As -0.089 2.179 40.622", "In -0.001 0.001 42.087", "In 4.175 4.178 42.088", "Al 4.176 0.002 42.088", "Al -0.001 4.178 42.088", "As 2.177 -0.088 43.553", "As 6.353 4.088 43.553", "As 6.175 0.091 43.553", "As 1.998 4.267 43.553", "In 2.087 2.090 45.018", "In 6.264 6.266 45.018", "Al 2.087 6.266 45.018", "Al 6.264 2.089 45.018", "As 4.265 2.001 46.483", "As 0.089 6.177 46.483", "As 4.086 6.354 46.484", "As -0.090 2.177 46.484", "In -0.001 0.000 47.951", "In 4.176 4.177 47.951", "Al 4.176 0.001 47.947", "Al -0.001 4.177 47.947", "As 2.179 -0.087 49.414", "As 6.356 4.089 49.414", "As 6.173 0.089 49.414", "As 1.996 4.266 49.414", "In 2.088 2.089 50.882", "In 6.264 6.266 50.881", "Al 2.088 6.266 50.877", "Al 6.264 2.089 50.877", "As 4.268 2.009 52.344", "As 0.091 6.186 52.344", "As 4.085 6.345 52.344", "As -0.092 2.168 52.344", "In 0.000 0.000 53.831", "In 4.176 4.177 53.831", "Al 4.176 0.000 53.791", "Al -0.001 4.177 53.791", "As 2.198 -0.079 55.275", "As 6.375 4.098 55.275", "As 6.154 0.079 55.275", "As 1.977 4.256 55.275", "In 2.088 2.089 56.762", "In 6.265 6.265 56.762", "Al 2.088 6.265 56.719", "Al 6.265 2.088 56.719", "As 4.288 2.112 58.193", "As 0.112 6.289 58.193", "As 4.064 6.241 58.193", "As -0.112 2.065 58.193"], "doped": ["In -0.038 -0.040 0.809", "In 4.139 4.137 0.809", "In 4.139 -0.040 0.762", "In -0.038 4.137 0.762", "P 2.062 -0.023 2.271", "P 6.238 4.154 2.270", "P 6.216 -0.061 2.270", "P 2.039 4.116 2.270", "In 2.052 2.046 3.774", "In 6.228 6.223 3.774", "In 2.052 6.223 3.736", "In 6.228 2.046 3.737", "P 4.149 2.046 5.239", "P -0.027 6.223 5.238", "P 4.132 6.218 5.239", "P -0.045 2.042 5.239", "In -0.035 -0.045 6.724", "In 4.142 4.132 6.725", "In 4.142 -0.045 6.720", "In -0.035 4.132 6.719", "P 2.055 -0.045 8.205", "P 6.232 4.132 8.205", "P 6.230 -0.050 8.205", "P 2.052 4.129 8.205", "In 2.055 2.041 9.689", "In 6.233 6.217 9.692", "In 2.055 6.218 9.687", "In 6.233 2.041 9.686", "P 4.145 2.039 11.169", "P -0.031 6.216 11.175", "P 4.143 6.215 11.172", "P -0.033 2.039 11.172", "In -0.031 -0.047 12.657", "In 4.146 4.126 12.653", "In 4.146 -0.049 12.653", "In -0.031 4.126 12.657", "P 2.060 -0.049 14.138", "P 6.233 4.123 14.138", "P 6.233 -0.049 14.138", "P 2.060 4.123 14.139", "In 2.064 2.036 15.627", "In 6.234 6.214 15.616", "In 2.061 6.213 15.617", "In 6.232 2.037 15.626", "P 4.149 2.034 17.120", "P -0.029 6.211 17.094", "P 4.149 6.214 17.102", "P -0.029 2.035 17.103", "In -0.028 -0.058 18.578", "In 4.151 4.133 18.594", "In 4.151 -0.062 18.599", "In -0.027 4.127 18.580", "P 2.051 -0.067 20.070", "P 6.245 4.133 20.071", "P 6.249 -0.066 20.074", "P 2.055 4.135 20.069", "In 2.058 2.034 21.528", "In 6.269 6.208 21.578", "In 2.036 6.209 21.577", "In 6.244 2.034 21.535", "P 4.147 2.023 22.995", "P -0.023 6.198 23.121", "P 4.153 6.213 23.021", "P -0.022 2.047 23.019", "In -0.022 0.002 24.539", "In 4.151 4.109 24.465", "In 4.151 -0.051 24.493", "In -0.017 4.062 24.595", "P 2.086 -0.029 26.005", "P 6.177 4.047 26.011", "P 6.219 -0.005 25.998", "P 2.134 4.058 26.027", "In 2.255 1.990 27.588", "In 6.212 6.202 27.366", "In 2.076 6.198 27.420", "In 6.055 2.003 27.610", "O 4.107 1.662 28.980", "As -0.060 6.115 28.945", "As 4.168 6.375 28.959", "As -0.002 2.143 28.965", "In -0.038 -0.048 30.395", "In 4.139 3.989 30.182", "Al 4.134 0.238 30.118", "Al -0.033 4.134 30.395", "As 2.213 -0.087 31.720", "As 6.267 4.005 31.761", "As 6.066 0.137 31.723", "As 2.015 4.224 31.763", "In 2.047 2.048 33.239", "In 6.153 6.264 33.143", "Al 2.104 6.263 33.195", "Al 6.213 2.052 33.273", "As 4.212 1.972 34.729", "As 0.029 6.154 34.599", "As 4.052 6.337 34.713", "As -0.127 2.150 34.708", "In -0.044 -0.055 36.140", "In 4.135 4.157 36.178", "Al 4.135 -0.024 36.188", "Al -0.044 4.178 36.133", "As 2.122 -0.122 37.635", "As 6.324 4.073 37.629", "As 6.146 0.061 37.638", "As 1.945 4.256 37.626", "In 2.034 2.068 39.091", "In 6.225 6.241 39.112", "Al 2.041 6.241 39.113", "Al 6.231 2.068 39.099", "As 4.220 1.976 40.561", "As 0.046 6.150 40.587", "As 4.044 6.328 40.579", "As -0.131 2.155 40.579", "In -0.042 -0.023 42.052", "In 4.134 4.147 42.045", "Al 4.133 -0.021 42.042", "Al -0.042 4.150 42.054", "As 2.138 -0.114 43.520", "As 6.309 4.059 43.521", "As 6.131 0.065 43.519", "As 1.959 4.238 43.522", "In 2.047 2.061 44.995", "In 6.221 6.239 44.990", "Al 2.048 6.239 44.991", "Al 6.222 2.061 44.994", "As 4.224 1.971 46.467", "As 0.047 6.148 46.462", "As 4.046 6.325 46.465", "As -0.132 2.147 46.465", "In -0.042 -0.030 47.938", "In 4.135 4.148 47.940", "Al 4.135 -0.030 47.936", "Al -0.042 4.148 47.933", "As 2.138 -0.120 49.409", "As 6.315 4.058 49.409", "As 6.133 0.056 49.409", "As 1.955 4.234 49.408", "In 2.047 2.057 50.883", "In 6.224 6.233 50.884", "Al 2.047 6.233 50.879", "Al 6.224 2.057 50.878", "As 4.227 1.975 52.353", "As 0.051 6.152 52.354", "As 4.044 6.310 52.353", "As -0.132 2.134 52.353", "In -0.040 -0.034 53.846", "In 4.137 4.142 53.846", "Al 4.136 -0.034 53.806", "Al -0.040 4.142 53.806", "As 2.159 -0.115 55.297", "As 6.335 4.062 55.297", "As 6.115 0.042 55.297", "As 1.938 4.219 55.297", "In 2.049 2.052 56.791", "In 6.226 6.228 56.791", "Al 2.049 6.228 56.748", "Al 6.226 2.051 56.748", "As 4.249 2.073 58.229", "As 0.073 6.250 58.229", "As 4.026 6.202 58.229", "As -0.151 2.025 58.229"]}, "notes_on_the_results": {"warnings": ["In r²SCAN O lies lower inside In₀.₅Al₀.₅As than on any site that was found at the interface."]}, "run_times": ["r²SCAN relaxation in our DFT code, 24 runs (160 atoms): 196 to 766 s each on 16 vCPUs (AMD EPYC).", "search of the dopant's sites with the learned potential PET-MAD (160 atoms): 155 s on 16 vCPUs (Intel Xeon).", "r²SCAN single point in our DFT code, 10 runs (2 to 160 atoms): 6 to 200 s each on 16 vCPUs (AMD EPYC).", "r²SCAN single point in our DFT code, 12 runs (160 atoms): 169 to 402 s each on 32 vCPUs (AMD EPYC).", "r²SCAN relaxation in our DFT code (160 atoms): 378 s on 32 vCPUs (AMD EPYC).", "r²SCAN single point in our DFT code (160 atoms): 1,439 s on 60 vCPUs (Intel Xeon).", "HSE06 single point in our DFT code, 2 runs (160 atoms): 152 to 168 s each on 32 vCPUs (AMD EPYC).", "HSE06 single point in our DFT code, 6 runs (160 atoms): 276 to 516 s each on 60 vCPUs (AMD EPYC, Intel Xeon).", "HSE06 single point in our DFT code, 2 runs (2 atoms): 7 to 9 s each on 16 vCPUs (AMD EPYC).", "r²SCAN band edges of a bulk crystal in our DFT code, 4 runs (2 to 8 atoms): 5 to 17 s each on 16 vCPUs (AMD EPYC).", "HSE06 band edges of a bulk crystal in our DFT code, 2 runs (2 to 8 atoms): 9 to 32 s each on 16 vCPUs (AMD EPYC)."]}